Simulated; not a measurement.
{"film": "amorphous In–Zn oxide (In:Zn = 2:1)", "defect": "one added H", "method": "Plane-wave PAW DFT in VASP 6.6.1, with the potentials In_d, Ga_d_GW, Zn, O and H, at 450 eV, in a periodic amorphous cell of about 72 metal atoms, made self-consistent at the one k-point (¼, ¼, ¼). Each run begins with a rough one in PBEsol, which in a charged cell gives a BRMIX warning, as it starts from neutral atoms. Every run is a single point at a structure that r²SCAN relaxed in our DFT code, in a cell that a learned potential had quenched. A defect's structure is a minimum from a search about one site. It needn't be the lowest there, nor its charge the stable one. The cell has one defect for about 100 O, and a uniform background cancels any charge. Its O are matched to the perfect film's by the least movement, which also names any vacant site, and a distance from the defect is from the nearest of that site and its H. r²SCAN and LAK are meta-GGAs, and HSE06 is a screened hybrid. A quadrupole coupling, as NMR sees it, is C_Q = eQV_zz/h, where V_zz is the largest principal value in size of the electric field gradient at the nucleus, with the atoms at rest and no spin. η is that tensor's asymmetry, from 0 to 1, and near 1 the sign of C_Q means little. Q is 2.85783 for ²H, −25.58 for ¹⁷O, 772 for ¹¹⁵In, 107 for ⁷¹Ga and 122 for ⁶⁷Zn, in mb (Pyykkö, Mol. Phys. 116, 1328, 2018), the last good to 8%. The cores are frozen, so their polarisation is left out. The atoms described are any H, any hydroxyl's O, the nearest metal to any H on metal and, where electrons are trapped, the nearby metal or pair of metals whose spheres gain most s electrons in r²SCAN. Beside an H, those must also match the metals that hold the electrons in our DFT code. If that leaves no O or no metal, the most changed one is added, which is that within 4 Å whose 1s level the defect moves most, up or down. In, Ga and Zn count as bonded to O within 2.65, 2.35 and 2.5 Å, and to H within 2.45, 2.2 and 2.25, and H to O within 1.3.", "film's_making": "The film is modelled by 8 cubic, periodic and stoichiometric cells of 168 atoms, with no surface and no hydrogen of their own. A learned potential cooled each from a melt, at 30 K/ps from 1,900 to 700 K, at no pressure. Most compositions were cooled more slowly, but those like this one then tend to crystallise. r²SCAN relaxed the cells to zero pressure, though a cube keeps a shear stress of about 1 GPa, and aged them: it put a vacancy (neutral, and +2) or a proton at each O, or a hydride beside each metal atom, relaxed, undid that and relaxed again, and kept any form that was over 0.04 eV lower with no O–O or metal–metal bond. A wider search can still find lower ones. A sputtered or ALD film isn't made so, and its structure may differ.", "known_errors": "Against PySCF's r²SCAN with all electrons in 11 small molecules, the gradients at In, Ga and Zn were on average 10 to 12% too small with the usual potentials, and 2 to 4% with semicore ones, which free the next s and p shells. With either they were about 4% too small at O, and 3% too large at H. In four cells of amorphous InGaZnO₄, semicore potentials raised In's by 10%, Ga's by 9% and Zn's by 4%. No value here is corrected for that. In five defects' cells with the usual potentials, a cutoff of 600 eV or four k-points moved an element's in r²SCAN by under 1% on average. No larger cell was tried, and no second code has repeated a film.", "lab_check": "Against seven measured couplings of Zn, Ga and O in crystalline oxides and hydroxides, r²SCAN's median miss was 20%, which misses our bar of 15%, LAK's 20% and HSE06's 18%. r²SCAN's were 20 to 26% too small at three Ga, 43% at the one Zn, and up to 17% too large at three O. With semicore potentials, which we tried afterwards, its median miss was 18%. We found none at In or H, or in a film.", "series": "Quadrupole couplings: added H atoms in amorphous In–Zn oxide (In:Zn = 2:1)", "cell": {"name": "cell 5, site 150", "atoms_with_no_defect": "In48 Zn24 O96", "side_Å": 12.98, "film's_density_g/cm³": 6.48}, "charge": "−1", "hydrogen_is": "H on metal", "atoms_within_4_Å_of_the_defect_or_described_below,_by_their_numbers_in_this_cell,_xyz_in_Å": "H 168: 0.00 0.00 0.00; In 46: 1.48 1.13 0.15; In 6: 0.52 -1.30 -1.31; In 0: -2.44 0.60 0.37; O 117: 0.80 -2.42 0.46; O 122: -2.07 -1.43 -0.62; O 113: -1.59 -0.19 2.06; O 150: 0.41 2.35 -1.27; O 75: 2.27 -0.10 -1.65; O 81: 0.57 2.11 1.89; O 110: 2.85 -0.40 1.01; O 138: -2.16 1.23 -1.78; In 8: -1.52 -2.33 1.38; O 86: -0.48 -0.72 -3.05; In 31: 1.79 -1.89 2.22; Zn 60: -2.54 -0.68 -2.42; In 1: -0.40 0.89 3.46; O 157: -2.27 2.70 0.77; In 36: -0.46 1.48 -3.34; In 19: -1.49 3.37 -1.16; Zn 50: 3.64 -1.21 -0.64; O 97: 3.02 2.53 -0.10; O 158: 1.34 -0.52 3.69; O 133: -0.18 -2.60 2.99; O 107: 1.09 -3.12 -2.24", "about_this_form": ["This form is a minimum in r²SCAN, but not in HSE06. Relaxing it in HSE06 in our DFT code led to another structure, with a move of 0.8 Å. All values here, HSE06's included, are at r²SCAN's structure.", "This form came from a search for H on metal, which usually isn't the lowest at this charge: in r²SCAN a hydroxyl beside a metal–metal bond is often lower.", "The film doesn't go back once this defect is undone, so its changes include a lasting rearrangement."], "nuclei": [{"nucleus": "²H of atom 168", "is": "an H on metal", "neighbours_(and_how_many_O_each_metal_has)": "In at 1.87 Å (5 O), In at 1.92 Å (4 O); nearest O at 2.59 and 2.59 Å", "C_Q_MHz": {"r²SCAN": -0.037, "LAK": -0.039, "HSE06": -0.038}, "η": {"r²SCAN": 0.79, "LAK": 0.79, "HSE06": 0.79}}, {"nucleus": "¹⁷O of atom 150", "is": "the most changed O within 4 Å", "neighbours_(and_how_many_O_each_metal_has)": "In at 2.16 Å (5 O), In at 2.16 Å (6 O), In at 2.22 Å (5 O), In at 2.41 Å (6 O)", "from_the_defect_Å": 2.7, "in_the_perfect_film": "In at 2.03 Å (5 O), In at 2.15 Å (6 O), In at 2.18 Å (6 O)", "moved_from_there_Å": 1.83, "in_the_perfect_film_in_r²SCAN": {"C_Q_MHz": 2.6, "η": 0.69}, "C_Q_MHz": {"r²SCAN": 3.14, "LAK": 2.93, "HSE06": 3.35}, "η": {"r²SCAN": 0.54, "LAK": 0.56, "HSE06": 0.54}}, {"nucleus": "¹¹⁵In of atom 46", "is": "the nearest metal to an H on metal", "neighbours": "O at 2.09, 2.16, 2.19, 2.23 and 2.32 Å; H at 1.87 Å; nearest metal In at 3.00 Å", "from_the_defect_Å": 1.87, "in_the_perfect_film": "O at 2.03, 2.05, 2.13, 2.14 and 2.41 Å; nearest metal In at 3.09 Å", "moved_from_there_Å": 0.2, "in_the_perfect_film_in_r²SCAN": {"C_Q_MHz": -208, "η": 0.33}, "C_Q_MHz": {"r²SCAN": -166, "LAK": -168, "HSE06": -171}, "η": {"r²SCAN": 0.75, "LAK": 0.73, "HSE06": 0.76}}], "other_atoms_within_4_Å": {"columns": "the atom (and its neighbours), its distance from the defect in Å, C_Q in MHz in the perfect film in r²SCAN, the same here in r²SCAN, LAK and HSE06, and η here in r²SCAN", "rows": ["In 6 (4 O and 1 H, was 6 O) 1.92 171 218 219 228 0.28", "In 0 (5 O, was 6 O) 2.54 -157 -263 -260 -278 0.63", "O 117 (In4) 2.59 2.92 3.09 2.87 3.25 0.15", "O 122 (In2Zn2, was In3Zn2) 2.59 2.69 2.98 2.75 3.17 0.70", "O 113 (In3Zn) 2.61 3.17 3.28 3.03 3.51 0.89", "O 75 (In2Zn2) 2.81 -2.48 -2.58 -2.45 -2.69 0.39", "O 81 (In4) 2.89 -2.30 -2.07 -1.95 -2.19 0.32", "O 110 (In2Zn2) 3.05 -2.02 1.49 1.51 -1.48 0.99", "O 138 (In4Zn) 3.06 2.53 -1.49 -1.42 -1.56 0.43", "In 8 (6 O) 3.11 166 194 191 205 0.20", "O 86 (In3Zn) 3.17 -3.47 3.19 2.96 3.42 0.94", "In 31 (5 O) 3.42 106 -130 -129 -136 0.61", "Zn 60 (5 O) 3.58 -14.4 -17.0 -17.5 -17.7 0.76", "In 1 (6 O) 3.60 -174 157 -157 -165 1.00", "O 157 (In3Zn) 3.61 -2.15 -2.78 -2.63 -2.91 0.22", "In 36 (6 O, was 5 O) 3.68 166 -128 -126 -135 0.94", "In 19 (6 O, was 5 O) 3.87 376 232 229 245 0.18", "Zn 50 (4 O) 3.89 -22.3 -22.8 -23.0 -24.1 0.23", "O 97 (In3Zn, was In3) 3.94 5.54 4.24 3.99 4.43 0.62", "O 158 (In3Zn) 3.96 1.73 -1.56 -1.44 -1.67 0.98", "O 133 (In3Zn) 3.97 -2.14 -2.46 -2.33 -2.64 0.36", "O 107 (In3Zn) 3.99 2.52 2.52 2.41 2.65 0.93"]}, "run_times": ["r²SCAN ground state, with core levels and field gradients, in VASP, 2 runs (168 to 169 atoms): 785 to 818 s each on 16 vCPUs (AMD EPYC).", "LAK ground state, with core levels and field gradients, in VASP (169 atoms): 689 s on 16 vCPUs (AMD EPYC).", "HSE06 ground state, with core levels and field gradients, in VASP (169 atoms): 3,621 s on 16 vCPUs (AMD EPYC)."]}